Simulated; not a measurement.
{"formula": "Tl2BiSbS4", "space_group": "Imma", "property": "Mössbauer parameters", "of": {"nucleus": "121Sb"}, "method": {"name": "r²SCAN+rVV10", "program": "dft", "known_error": "In our tests its isomer shifts missed 16 measured ones by 0.5 mm/s on average, and its quadrupole couplings missed 83 measured ones of various elements, three of them Sb's, by 10% in the median."}, "notes": ["The parameters are for atoms at rest. Velocities are for the γ ray of 37.13 keV. The coupling is eQVzz, for the ground level's tabulated quadrupole moment Q of −543 mb (Stone, IAEA, INDC(NDS)-0833, 2021).", "The isomer shift is against InSb, from the density at the nucleus by a straight line that is fitted to the measured shifts of 16 sites. In our tests that line put InSb itself at +0.47 mm/s, and not at zero. How well it ranks similar crystals hasn't been tested.", "Spin–orbit coupling is left out, which can move the gradients at and beside Tl, Bi and Sb. In our tests it moved some heavy elements' by next to nothing, and Bi's in Bi₂Se₃ by over half."], "caution": "The crystal's structure or ground state is in some doubt; see the notes after the results.", "values": {"sites": {"Sb": {"isomer_shift_mm_per_s": -8.45, "quadrupole_coupling_mm_per_s": -0.62, "Vzz_1e21_V_per_m2": 1.41, "asymmetry": 0.07, "Vzz_axis": "at 49° to its shortest bond (to S)"}}}, "structure": {"cell": {"a": 8.311, "b": 8.411, "c": 11.825}, "sites": [["Tl", "4a", 0, 0, 0], ["Tl", "4c", 0.25, 0.25, 0.25], ["Bi", "4b", 0, 0, 0.5], ["Sb", "4d", 0.25, 0.25, 0.75], ["S", "8h", 0, 0.0268, 0.7402], ["S", "8i", 0.2301, 0.25, 0.5137]], "relaxed_in": "r²SCAN+rVV10", "starting_structure": "a calculated one from the Alexandria database"}, "ground_state": {"method": "r²SCAN+rVV10", "program": "dft", "energy_above_hull_meV_per_atom": 45, "magnetic_order": "none"}, "notes_on_the_results": {"notes": ["By Löwdin's projections, Sb's valence shell holds 1.94 s and 2.28 p electrons, of which the p orbital along the axis of Vzz holds 0.76 electrons, and the two across it 0.76 each on average. These counts move charge from anions to cations, so they compare only between sites with like neighbours, and to about 0.03 electron. In our tests an imbalance of under 0.2 electron followed the gradient poorly. In a few test crystals an s electron was worth about −19 mm/s of shift, and a p electron +1.", "The remaining notes are on the crystal's structure and ground state.", "The ground state's bands, in r²SCAN+rVV10, touch or overlap only slightly, and that functional can close a real gap."]}, "run_times": {"this_property": ["r²SCAN+rVV10 single point with electric field gradients, 2 runs (16 atoms): 15 s (8×8×8 k-mesh) and 17 s (6×6×6 k-mesh) on 16 vCPUs.", "r²SCAN+rVV10 single point (16 atoms, 6×6×6 k-mesh): 18 s on 16 vCPUs (Intel Xeon).", "Together these used 13 vCPU-minutes."]}}